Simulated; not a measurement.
{"formula": "Zr15N16", "space_group": "P-1", "property": "electric field gradients and quadrupole couplings", "method": {"name": "r²SCAN", "program": "dft", "known_error": "In our tests on 74 crystals, 83 quadrupole couplings of various elements lay typically 10% from the measured ones, and within 25% four times in five, though small ones can be far off."}, "notes": ["The gradients are for atoms at rest. Vzz is the tensor's principal value of largest size. A coupling is the size of eQVzz/h, for the isotope's tabulated quadrupole moment Q (Stone, IAEA, INDC(NDS)-0833, 2021). A site's number counts its element's sites in the structure's order."], "caution": "Some of these results are doubtful; see the notes after them.", "values": {"sites": {"Zr1": {"Vzz_1e21_V_per_m2": -4.78, "asymmetry": 0.86, "isotope": "91Zr", "quadrupole_coupling_size_MHz": 20.3, "highest_NQR_line_MHz": 5.51}, "Zr2": {"Vzz_1e21_V_per_m2": 1.27, "asymmetry": 0.4, "isotope": "91Zr", "quadrupole_coupling_size_MHz": 5.4, "highest_NQR_line_MHz": 1.57}, "Zr3": {"Vzz_1e21_V_per_m2": -3.92, "asymmetry": 0.47, "isotope": "91Zr", "quadrupole_coupling_size_MHz": 16.7, "highest_NQR_line_MHz": 4.82}, "Zr4": {"Vzz_1e21_V_per_m2": -0.78, "asymmetry": 0.23, "isotope": "91Zr", "quadrupole_coupling_size_MHz": 3.31, "highest_NQR_line_MHz": 0.982}, "Zr5": {"Vzz_1e21_V_per_m2": -2.46, "asymmetry": 0.76, "isotope": "91Zr", "quadrupole_coupling_size_MHz": 10.4, "highest_NQR_line_MHz": 2.88}, "Zr6": {"Vzz_1e21_V_per_m2": 2.04, "asymmetry": 0.56, "isotope": "91Zr", "quadrupole_coupling_size_MHz": 8.7, "highest_NQR_line_MHz": 2.48}, "Zr7": {"Vzz_1e21_V_per_m2": 1.08, "asymmetry": 0.48, "isotope": "91Zr", "quadrupole_coupling_size_MHz": 4.59, "highest_NQR_line_MHz": 1.32}, "Zr8": {"Vzz_1e21_V_per_m2": 1.62, "asymmetry": 0.69, "isotope": "91Zr", "quadrupole_coupling_size_MHz": 6.91, "highest_NQR_line_MHz": 1.92}, "N1": {"Vzz_1e21_V_per_m2": 0.6, "asymmetry": 0.73, "Vzz_axis": "at 88° to its shortest bond (to Zr)", "isotope": "14N", "quadrupole_coupling_size_MHz": 0.296, "highest_NQR_line_MHz": 0.276}, "N2": {"Vzz_1e21_V_per_m2": 0.8, "asymmetry": 0.81, "Vzz_axis": "at 85° to its shortest bond (to Zr)", "isotope": "14N", "quadrupole_coupling_size_MHz": 0.397, "highest_NQR_line_MHz": 0.378}, "N3": {"Vzz_1e21_V_per_m2": 0.19, "asymmetry": 0.6, "Vzz_axis": "at 87° to its shortest bond (to Zr)", "isotope": "14N", "quadrupole_coupling_size_MHz": 0.093, "highest_NQR_line_MHz": 0.084}, "N4": {"Vzz_1e21_V_per_m2": 0.81, "asymmetry": 0.82, "Vzz_axis": "towards a neighbouring Zr", "isotope": "14N", "quadrupole_coupling_size_MHz": 0.401, "highest_NQR_line_MHz": 0.383}, "N5": {"Vzz_1e21_V_per_m2": -0.3, "asymmetry": 0.58, "Vzz_axis": "towards a neighbouring Zr", "isotope": "14N", "quadrupole_coupling_size_MHz": 0.149, "highest_NQR_line_MHz": 0.133}, "N6": {"Vzz_1e21_V_per_m2": 0.77, "asymmetry": 0.28, "Vzz_axis": "towards a neighbouring Zr", "isotope": "14N", "quadrupole_coupling_size_MHz": 0.382, "highest_NQR_line_MHz": 0.313}, "N7": {"Vzz_1e21_V_per_m2": 0.51, "asymmetry": 0.93, "Vzz_axis": "towards a neighbouring Zr", "isotope": "14N", "quadrupole_coupling_size_MHz": 0.251, "highest_NQR_line_MHz": 0.246}, "N8": {"Vzz_1e21_V_per_m2": 0.39, "asymmetry": 0.18, "Vzz_axis": "at 78° to its shortest bond (to Zr)", "isotope": "14N", "quadrupole_coupling_size_MHz": 0.19, "highest_NQR_line_MHz": 0.151}, "N9": {"Vzz_1e21_V_per_m2": -0.59, "asymmetry": 0.79, "Vzz_axis": "towards a neighbouring Zr", "isotope": "14N", "quadrupole_coupling_size_MHz": 0.291, "highest_NQR_line_MHz": 0.276}}}, "structure": {"cell": {"a": 5.609, "b": 8.552, "c": 8.55, "alpha": 106.55, "beta": 90.06, "gamma": 102.64}, "sites": [["Zr", "1a", 0, 0, 0], ["Zr", "2i", 0.0596, 0.6796, 0.122], ["Zr", "2i", 0.1445, 0.3766, 0.2452], ["Zr", "2i", 0.1895, 0.0607, 0.3733], ["Zr", "2i", 0.2452, 0.7509, 0.5065], ["Zr", "2i", 0.3139, 0.4386, 0.6327], ["Zr", "2i", 0.3789, 0.1357, 0.7564], ["Zr", "2i", 0.4301, 0.8052, 0.8784], ["N", "1f", 0.5, 0, 0.5], ["N", "1g", 0, 0.5, 0.5], ["N", "2i", 0.0616, 0.1882, 0.6254], ["N", "2i", 0.122, 0.8764, 0.7537], ["N", "2i", 0.1725, 0.5649, 0.8702], ["N", "2i", 0.2439, 0.2438, 0], ["N", "2i", 0.3108, 0.9371, 0.1246], ["N", "2i", 0.3686, 0.6297, 0.2597], ["N", "2i", 0.4425, 0.3121, 0.3764]], "relaxed_in": "r²SCAN", "starting_structure": "a calculated one from the Open Quantum Materials Database"}, "ground_state": {"method": "r²SCAN", "program": "dft", "energy_above_hull_meV_per_atom": 10, "magnetic_order": "none"}, "notes_on_the_results": {"notes": ["At N1, a coarser mesh of k-points changes the gradient by 14%.", "At N3, a coarser mesh of k-points changes the gradient by 24%.", "At N4, a coarser mesh of k-points changes the gradient by 7%.", "At N5, a coarser mesh of k-points changes the gradient by 12%.", "At N6, a coarser mesh of k-points changes the gradient by 6%.", "At N7, a coarser mesh of k-points changes the gradient by 9%.", "At N8, a coarser mesh of k-points changes the gradient by 13%.", "At N9, a coarser mesh of k-points changes the gradient by 7%.", "By Löwdin's projections, N2's p orbital along the axis of Vzz holds 1.42 electrons, and the two across it 1.43 each on average; N4's p orbital along the axis of Vzz holds 1.41 electrons, and the two across it 1.43 each on average; N6's p orbital along the axis of Vzz holds 1.40 electrons, and the two across it 1.42 each on average. These counts move charge from anions to cations, so they compare only between sites with like neighbours, and to about 0.03 electron. In our tests an imbalance of under 0.2 electron followed the gradient poorly.", "At Zr1, Zr2, Zr3, Zr4, Zr5, Zr6, Zr7 and Zr8, a coarser mesh of k-points may change the gradient by up to a quarter, or by 0.04 × 10²¹ V/m² where it is small.", "Where the asymmetry is near 1, Vzz's sign and axis say little."]}, "run_times": {"this_property": ["r²SCAN single point with electric field gradients, 2 runs (31 atoms): 25 s (144 k-points) and 41 s (270 k-points) on 16 vCPUs (AMD EPYC).", "r²SCAN single point (31 atoms, 630 k-points): 2.9 min on 16 vCPUs (AMD EPYC).", "Together these used 64 vCPU-minutes."]}}